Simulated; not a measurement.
{"formula": "NiCu5", "space_group": "C2/m", "property": "orbital make-up of the electronic states", "method": {"name": "r²SCAN, with Löwdin's projections of the states", "program": "our DFT code", "known_error": "In our tests on 61 crystals, our DFT code and VASP agreed within 0.05 eV on a centre and 1 point on a share nine times in ten, but another choice of orbitals often changes a share by 10 to 60% of itself, and typically moves a centre by 0.1 eV, or by 0.3 for an early metal's d and 0.7 for a metal's p."}, "notes": ["Our DFT code projects the states on free atoms' orbitals, made orthogonal by Löwdin's method, and our own script averages over energy, so counts and shares are approximate.", "A shell's centre is the mean energy of the middle 80% of its filled states, over all its element's atoms, and its marks are the means around their 10% and 90% points. Its count includes its share of the bonds, so a formally empty shell has one too.", "Energies are from the Fermi level, and states are counted down to −12 eV. A shell may have gaps between its marks, so its centre is a mean and needn't be a level. Weight in a distant band can pull a mark far out, and the centre too.", "Densities of states are of both spins, and are converged to about 5%, except beside narrow peaks and in dips. Those at the Fermi level are averaged over about 0.1 eV, so beside a steep edge they take in its tail."], "caution": "Some of these results are doubtful; see the notes after them.", "values": {"filled_shells": {"Ni 3d": {"electrons_per_atom": 9.0, "centre_eV": -1.4, "lower_mark_eV": -3.7, "upper_mark_eV": -0.6}, "Cu 3d": {"electrons_per_atom": 9.8, "centre_eV": -3.03, "lower_mark_eV": -4.6, "upper_mark_eV": -1.6}}, "states_at_the_fermi_level_per_eV_per_atom": 0.4, "mean_states_per_eV_per_atom_in_ranges_from_the_fermi_level": {"−1.5 to 0 eV": 1.2, "−0.3 to 0 eV": 0.43, "0 to 0.3 eV": 0.37, "0 to 1.5 eV": 0.3}, "shares_at_the_fermi_level_percent": {"Ni 3d": 34, "Cu 3d": 24, "the rest": 42}, "states_at_the_fermi_level_per_eV_per_atom_of_its_element": {"Ni 3d": 0.81, "Cu 3d": 0.12}}, "structure": {"cell": {"a": 4.343, "b": 7.549, "c": 4.348, "beta": 109.14}, "sites": [["Ni", "2a", 0, 0, 0], ["Cu", "2d", 0, 0.5, 0.5], ["Cu", "4g", 0, 0.3331, 0], ["Cu", "4h", 0, 0.1653, 0.5]], "relaxed_in": "r²SCAN", "starting_structure": "a calculated one from the Alexandria database"}, "ground_state": {"method": "r²SCAN", "program": "our DFT code", "energy_above_hull_meV_per_atom": 17, "magnetic_order": "none"}, "notes_on_the_results": {"notes": ["Within 1.5 eV of the Fermi level the density of states, per eV and atom and averaged over about 0.1 eV, is highest (2.20) at −0.80 eV. Within 1.5 eV of the Fermi level it is lowest (0.26) at the upper end of that range.", "The rest of the states lies in shells that aren't named, such as most elements' outer s, or in no orbital, as between the atoms. At the Fermi level it is so large that the named shells are a poor description. Most metals' empty p shells aren't projected on, so their neighbours' counts and shares take in part of that weight."]}, "run_times": {"this_property": ["Our DFT code, r²SCAN single point with density of states (6 atoms, 900 k-points, 5,184-point k-mesh for the density of states): 36 s on 16 vCPUs (AMD EPYC)."]}}